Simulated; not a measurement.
{"formula": "C5H6BrClN4", "space_group": "C2/c", "property": "Bader charges", "method": {"name": "r²SCAN+rVV10, with Bader's analysis of the density", "program": "our DFT code", "known_error": "In our tests on over 100 crystals, our DFT code's and VASP's mean charges of an element differed by 0.01 e in the median, and by about 0.3 e at most, in perchlorates, where our DFT code's match a calculation with all the electrons."}, "notes": ["Sites are numbered by element in the order of the structure's list, and are given only where an element's atoms differ by 0.05 e or more.", "A Bader charge is not an oxidation state: in a salt it's usually smaller, and in an alloy it also counts how the atoms share the space.", "Our own script averages the atoms' charges, and gives any maximum of the density on a bond between two like atoms of a non-metal or metalloid to those atoms.", "The remaining notes are on the crystal's structure and ground state.", "In a crystal of molecules, the gap in r²SCAN+rVV10 was typically 35 to 45% narrower than by G₀W₀ in our tests."], "values": {"mean_charges_e": {"C": 0.78, "H": 0.26, "N": -1.3, "Br": -0.03, "Cl": -0.23}, "charges_of_unlike_sites_e": {"C1": 1.67, "C2": -0.03, "C3": 0.73, "C4": 1.18, "C5": 0.35, "H1": 0.47, "H2": 0.48, "H3": 0.45, "H4": 0.04, "H5": 0.06, "H6": 0.04}, "mean_basin_volumes_Å3": {"C": 7.3, "H": 4.6, "N": 14.9, "Br": 30.9, "Cl": 29.3}}, "structure": {"cell": {"a": 9.544, "b": 10.669, "c": 15.008, "beta": 105.15}, "sites": [["C", "8f", 0.1164, 0.0507, 0.3968], ["C", "8f", 0.1164, 0.354, 0.5371], ["C", "8f", 0.189, 0.4153, 0.482], ["C", "8f", 0.1921, 0.3421, 0.6318], ["C", "8f", 0.2186, 0.2461, 0.7827], ["H", "8f", 0.0763, 0.0382, 0.1979], ["H", "8f", 0.0742, 0.0133, 0.5877], ["H", "8f", 0.0482, 0.2225, 0.6613], ["H", "8f", 0.1712, 0.1631, 0.8056], ["H", "8f", 0.1686, 0.2736, 0.2156], ["H", "8f", 0.2164, 0.3232, 0.8302], ["N", "8f", 0.0184, 0.0023, 0.1363], ["N", "8f", 0.1357, 0.2761, 0.6899], ["N", "8f", 0.1776, 0.1046, 0.3355], ["N", "8f", 0.1782, 0.0387, 0.488], ["Br", "8f", 0.0686, 0.2818, 0.0066], ["Cl", "8f", 0.1084, 0.4347, 0.3648]], "relaxed_in": "r²SCAN+rVV10", "starting_structure": "a measured one from the Crystallography Open Database"}, "ground_state": {"method": "r²SCAN+rVV10", "program": "our DFT code", "energy_above_hull_meV_per_atom": 236, "magnetic_order": "none"}, "run_times": {"this_property": ["Our DFT code, r²SCAN+rVV10 single point with Bader charges (68 atoms, 60 k-points): 47 s on 16 vCPUs (Intel Xeon)."]}}